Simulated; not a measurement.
{"formula": "Ba4MnGa2S6F4", "space_group": "Cmce", "property": "Bader charges", "method": {"name": "r²SCAN, with Bader's analysis of the density", "program": "our DFT code", "known_error": "In our tests on over 100 crystals, our DFT code's and VASP's mean charges of an element differed by 0.01 e in the median, and by about 0.3 e at most, in perchlorates, where our DFT code's match a calculation with all the electrons."}, "notes": ["Sites are numbered by element in the order of the structure's list, and are given only where an element's atoms differ by 0.05 e or more.", "A Bader charge is not an oxidation state: in a salt it's usually smaller, and in an alloy it also counts how the atoms share the space.", "Our own script averages the atoms' charges, and gives any maximum of the density on a bond between two like atoms of a non-metal or metalloid to those atoms.", "The remaining notes are on the crystal's structure and ground state.", "r²SCAN can choose the wrong magnetic order, or give one to a crystal that really has none."], "caution": "The crystal's structure or ground state is in some doubt; see the notes after the results.", "values": {"mean_charges_e": {"Ba": 1.63, "Mn": 1.28, "Ga": 1.31, "S": -1.16, "F": -0.86}, "charges_of_unlike_sites_e": {"S1": -1.1, "S2": -1.2}, "mean_basin_volumes_Å3": {"Ba": 24.7, "Mn": 12.0, "Ga": 12.0, "S": 29.3, "F": 15.0}}, "structure": {"cell": {"a": 18.794, "b": 6.157, "c": 12.826}, "sites": [["Ba", "16g", 0.1724, 0.2341, 0.3744], ["Mn", "4a", 0, 0, 0], ["Ga", "8f", 0, 0.1438, 0.6737], ["S", "8f", 0, 0.2305, 0.3431], ["S", "16g", 0.1, 0.2235, 0.1029], ["F", "8d", 0.2475, 0, 0], ["F", "8e", 0.25, 0.4827, 0.25]], "relaxed_in": "r²SCAN", "starting_structure": "a measured one from the Crystallography Open Database"}, "ground_state": {"method": "r²SCAN", "program": "our DFT code", "energy_above_hull_meV_per_atom": 0, "magnetic_order": "antiferromagnetic"}, "notes_on_the_results": {"notes": ["The remaining notes are on the crystal's structure and ground state.", "Without a U, the gap in r²SCAN of a compound with moments on an open d shell can be several times too narrow."]}, "run_times": {"this_property": ["Our DFT code, r²SCAN single point with Bader charges (68 atoms, 24 k-points, spin-polarised): 3.1 min on 16 vCPUs (AMD EPYC)."]}}